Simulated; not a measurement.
{"formula": "Fe5As", "space_group": "C2/m", "property": "Bader charges", "method": {"name": "r²SCAN, with Bader's analysis of the density", "program": "our DFT code", "known_error": "In our tests on over 100 crystals, our DFT code's and VASP's mean charges of an element differed by 0.01 e in the median, and by about 0.3 e at most, in perchlorates, where our DFT code's match a calculation with all the electrons."}, "notes": ["Sites are numbered by element in the order of the structure's list, and are given only where an element's atoms differ by 0.05 e or more.", "A Bader charge is not an oxidation state: in a salt it's usually smaller, and in an alloy it also counts how the atoms share the space.", "Our own script averages the atoms' charges, and gives any maximum of the density on a bond between two like atoms of a non-metal or metalloid to those atoms.", "Electrons between the atoms, as in an electride, count as an atom's unless the density has a maximum there.", "The remaining notes are on the crystal's structure and ground state.", "r²SCAN puts the magnetic metals Cr, Fe and Co too low in energy beside many of their compounds, so one that has been made can seem unstable, most of all where that element is among its competing phases.", "r²SCAN can give a metal moments that are too large, or that the real one lacks, and can choose the wrong order."], "values": {"mean_charges_e": {"Fe": 0.14, "As": -0.69}, "charges_of_unlike_sites_e": {"Fe1": 0.14, "Fe2": 0.11, "Fe3": 0.17}, "mean_basin_volumes_Å3": {"Fe": 11.5, "As": 16.3}}, "structure": {"cell": {"a": 8.74, "b": 3.092, "c": 5.777, "beta": 108.7}, "sites": [["Fe", "2a", 0, 0, 0], ["Fe", "4i", 0.3338, 0, 0.163], ["Fe", "4i", 0.3272, 0, 0.6706], ["As", "2c", 0, 0, 0.5]], "relaxed_in": "r²SCAN", "starting_structure": "a calculated one from the Alexandria database"}, "ground_state": {"method": "r²SCAN", "program": "our DFT code", "energy_above_hull_meV_per_atom": 47, "magnetic_order": "ferromagnetic"}, "run_times": {"this_property": ["Our DFT code, r²SCAN single point with Bader charges (6 atoms, 1,280 k-points, spin-polarised): 25 s on 16 vCPUs (AMD EPYC)."]}}